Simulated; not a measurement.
{"formula": "ZrTa2Pd9", "space_group": "I4/mmm", "property": "electric field gradients and quadrupole couplings", "method": {"name": "r²SCAN", "program": "our DFT code", "known_error": "In our tests on 74 crystals, 83 quadrupole couplings of various elements lay typically 10% from the measured ones, and within 25% four times in five, though small ones can be far off."}, "notes": ["The gradients are for atoms at rest. Vzz is the tensor's principal value of largest size. A coupling is the size of eQVzz/h, for the isotope's tabulated quadrupole moment Q (Stone, IAEA, INDC(NDS)-0833, 2021). A site's number counts its element's sites in the structure's order.", "Spin–orbit coupling is left out, which can move the gradients at and beside Ta. In our tests it moved some heavy elements' by next to nothing, and Bi's in Bi₂Se₃ by over half."], "caution": "Some of these results are doubtful; see the notes after them.", "values": {"sites": {"Zr": {"Vzz_1e21_V_per_m2": -4.41, "asymmetry": 0.0, "isotope": "91Zr", "quadrupole_coupling_size_MHz": 18.8, "highest_NQR_line_MHz": 5.63}, "Ta": {"Vzz_1e21_V_per_m2": -9.02, "asymmetry": 0.0, "isotope": "181Ta", "quadrupole_coupling_size_MHz": 692, "highest_NQR_line_MHz": 148}, "Pd1": {"Vzz_1e21_V_per_m2": -17.9, "asymmetry": 0.0, "Vzz_axis": "along c", "isotope": "105Pd", "quadrupole_coupling_size_MHz": 286, "highest_NQR_line_MHz": 85.9}, "Pd2": {"Vzz_1e21_V_per_m2": 1.75, "asymmetry": 0.0, "Vzz_axis": "along c", "isotope": "105Pd", "quadrupole_coupling_size_MHz": 27.9, "highest_NQR_line_MHz": 8.38}, "Pd3": {"Vzz_1e21_V_per_m2": -13.6, "asymmetry": 0.0, "Vzz_axis": "along c", "isotope": "105Pd", "quadrupole_coupling_size_MHz": 217, "highest_NQR_line_MHz": 65.2}, "Pd4": {"Vzz_1e21_V_per_m2": 3.79, "asymmetry": 0.42, "Vzz_axis": "along c", "isotope": "105Pd", "quadrupole_coupling_size_MHz": 60.5, "highest_NQR_line_MHz": 17.6}}}, "structure": {"cell": {"a": 3.923, "c": 24.155}, "sites": [["Zr", "2a", 0, 0, 0], ["Ta", "4e", 0, 0, 0.333], ["Pd", "2b", 0, 0, 0.5], ["Pd", "4d", 0, 0.5, 0.25], ["Pd", "4e", 0, 0, 0.1685], ["Pd", "8g", 0, 0.5, 0.0869]], "relaxed_in": "r²SCAN", "starting_structure": "a calculated one, made by putting other elements into a structure from the Materials Project or the Crystallography Open Database and relaxing it with the learned potential PET-OMat"}, "ground_state": {"method": "r²SCAN", "program": "our DFT code", "energy_above_hull_meV_per_atom": 14, "magnetic_order": "none"}, "notes_on_the_results": {"notes": ["By Löwdin's projections, Pd1's d orbitals hold 9.30 electrons, and dxy + dx²−y² − (dxz + dyz)/2 − dz² is −0.09, with z along the axis of Vzz; Pd3's d orbitals hold 9.26 electrons, and dxy + dx²−y² − (dxz + dyz)/2 − dz² is −0.14, with z along the axis of Vzz; Pd4's d orbitals hold 9.24 electrons, and dxy + dx²−y² − (dxz + dyz)/2 − dz² is +0.04, with z along the axis of Vzz. These counts move charge from anions to cations, so they compare only between sites with like neighbours, and to about 0.03 electron. A positive imbalance makes Vzz more positive, but uneven p orbitals, which aren't counted, often outweigh it.", "The gradient at Pd1, Pd2, Pd3 and Pd4 is what is left of large parts that cancel. In our repeats of gradients over 0.3 × 10²¹ V/m² that passed our other checks, our DFT code's and VASP's sizes differed by over a quarter at 3 of 36 sites of Pd and 12 of 55 of Pt.", "At Zr and Ta, a coarser mesh of k-points may change the gradient by up to a quarter, or by 0.04 × 10²¹ V/m² where it is small."]}, "run_times": {"this_property": ["Our DFT code, r²SCAN single point with electric field gradients (12 atoms, 1,024 k-points): 16 s on 16 vCPUs (AMD EPYC).", "Our DFT code, r²SCAN single point with electric field gradients (12 atoms, 484 k-points): 35 s on 4 vCPUs (AMD EPYC).", "Our DFT code, r²SCAN single point (12 atoms, 484 k-points): 45 s on 4 vCPUs (AMD EPYC).", "Together these used 9.6 vCPU-minutes."]}}